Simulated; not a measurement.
{"formula": "Ag4SbS4", "space_group": "Cmcm", "property": "electric field gradients and quadrupole couplings", "method": {"name": "r²SCAN", "program": "dft", "known_error": "In our tests on 74 crystals, 83 quadrupole couplings of various elements lay typically 10% from the measured ones, and within 25% four times in five, though small ones can be far off."}, "notes": ["The gradients are for atoms at rest. Vzz is the tensor's principal value of largest size. A coupling is the size of eQVzz/h, for the isotope's tabulated quadrupole moment Q (Stone, IAEA, INDC(NDS)-0833, 2021). A site's number counts its element's sites in the structure's order.", "Spin–orbit coupling is left out, which can move the gradients at and beside Sb. In our tests it moved some heavy elements' by next to nothing, and Bi's in Bi₂Se₃ by over half."], "caution": "Some of these results are doubtful; see the notes after them.", "values": {"sites": {"Ag1": {"Vzz_1e21_V_per_m2": 4.8, "asymmetry": 0.0}, "Ag2": {"Vzz_1e21_V_per_m2": -4.92, "asymmetry": 0.55}, "Sb": {"Vzz_1e21_V_per_m2": -5.56, "asymmetry": 0.86, "Vzz_axis": "along b", "isotope": "121Sb", "quadrupole_coupling_size_MHz": 73.0, "highest_NQR_line_MHz": 19.8}, "S1": {"Vzz_1e21_V_per_m2": 14.5, "asymmetry": 0.17, "isotope": "33S", "quadrupole_coupling_size_MHz": 24.4, "highest_NQR_line_MHz": 12.3}, "S2": {"Vzz_1e21_V_per_m2": 11.4, "asymmetry": 0.36, "isotope": "33S", "quadrupole_coupling_size_MHz": 19.1, "highest_NQR_line_MHz": 9.78}}}, "structure": {"cell": {"a": 10.202, "b": 9.11, "c": 8.923}, "sites": [["Ag", "8e", 0.1828, 0, 0], ["Ag", "8g", 0.1442, 0.2654, 0.25], ["Sb", "4c", 0, 0.6949, 0.25], ["S", "8f", 0, 0.2077, 0.0152], ["S", "8g", 0.1966, 0.5379, 0.25]], "relaxed_in": "r²SCAN", "starting_structure": "a calculated one from the Alexandria database"}, "ground_state": {"method": "r²SCAN", "program": "dft", "energy_above_hull_meV_per_atom": 102, "magnetic_order": "none"}, "notes_on_the_results": {"notes": ["By Löwdin's projections, Sb's p orbital along the axis of Vzz holds 0.87 electrons, and the two across it 0.78 each on average. These counts move charge from anions to cations, so they compare only between sites with like neighbours, and to about 0.03 electron. In our tests an imbalance of under 0.2 electron followed the gradient poorly.", "At Ag1, Ag2, S1 and S2, a coarser mesh of k-points may change the gradient by up to a quarter, or by 0.04 × 10²¹ V/m² where it is small.", "Where the asymmetry is near 1, Vzz's sign and axis say little."]}, "run_times": {"this_property": ["r²SCAN single point with electric field gradients, 2 runs (18 atoms): 18 s (240 k-points) and 32 s (500 k-points) on 16 vCPUs (Intel Xeon).", "r²SCAN single point (18 atoms, 240 k-points): 35 s on 16 vCPUs (Intel Xeon).", "Together these used 23 vCPU-minutes."]}}